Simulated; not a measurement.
{"fragment": "N2H4", "formula": "H4N2", "covered_by": "CO*, 10 in the cell, or 9.0 a nm²", "face": "Mo(321)", "about": "Part of a network of reactions for the thermal atomic layer deposition of Mo on itself. The slab was cut from the crystal at rev-vdW-DF2's lattice (a = 3.149 Å), and is 8.2 Å thick, with its lowest 45% of atoms held. It has narrow (110) terraces, between close-packed steps. In rev-vdW-DF2's tests of this slab with Cl, CO and an adatom, a finer k-mesh than the energies' moved an energy of adsorption by up to 0.02 eV (0.9%), a wider cell (where the site was the same) by 0.010 eV (0.5%), and more held layers by 0.007 eV (0.4%), where the percentages are of those energies' mean size.", "method": "Plane-wave PAW DFT in our DFT code. rev-vdW-DF2 made the structures and vibrations, from starts that learned potentials proposed, and r²SCAN+rVV10, optB88-vdW and RPBE are single points on those structures. optB88-vdW is close kin to rev-vdW-DF2, so their agreement shows little. RPBE has no dispersion, so it binds large fragments too weakly, to the slab and to each other. A star marks what is adsorbed. Energies are electronic, with no zero-point energy unless they say so. PET-MAD ran with D3 dispersion. The slab is Mo66, with its lowest 30 atoms held, in a cell of 1.11 nm² by 25 Å, with a dipole correction. Its k-mesh is 2×2 shifted for structures and 3×3 for energies, which are extrapolated from a Gaussian smearing of 0.2 eV. Each energy had a search for lower electronic states. rev-vdW-DF2's also tested for a magnet, and the other methods have spin only where it found one. In a bond or a structure the slab's atoms are marked (s) and the layer's (l), and z is from the slab's highest atom under the layer alone. Atoms count as bonded within 1.22 times the sum of their covalent radii plus 0.1 Å, and hollows of different stacking aren't told apart. Wavenumbers are with the slab held still, so by the reduced mass the stretch of a bond to one of its atoms is too low, by up to about half where that atom is much the lighter. The layer is held still too, so the stretch of a heavy atom's bond to one of its light atoms can be several times too low. The layer's copies are spectators, and whatever the equation names is added to them. Every structure has that same count, which stay whole on the slab but are arranged anew, and its energy is taken against the layer alone, as its own search arranged it, which needn't be the lowest way. What is added can squeeze the spectators into the rest of a small cell, which can cost more than on a wide face at this coverage. Only a metal atom that is added, bare or in a complex, may bond to spectators, and not if one of its ligands is their like. Any other bond to one counts as another species, and so as another step. Whether such a layer would form, or last at a process's temperature, isn't tested here.", "the_layer_alone_in_rev-vdW-DF2": {"copies_by_their_bonds": {"C to 4 Mo; O to 1 Mo": 3, "C to 3 Mo; O to 2 Mo": 2, "C to 1 Mo": 2, "C to 2 Mo; O to 1 Mo": 1, "C to 3 Mo": 1, "C to 3 Mo; O to 1 Mo": 1}}, "known_errors": ["Against 9 binding energies of H, O and small molecules on Ru, Rh and Ir, derived from measurements, the mean absolute error was 0.33 eV (29% of the mean size) in rev-vdW-DF2, 0.49 (43%) in r²SCAN+rVV10, 0.33 (29%) in optB88-vdW and 0.29 (25%) in RPBE. In rev-vdW-DF2, all of them were too strong. RPBE's error is mostly that of NH₃ and two alkanes, which it binds too weakly or not at all. In rev-vdW-DF2, 7 differences between them of over 0.2 eV (0.61 on average) were 25% off, and 100% had the right sign. So rev-vdW-DF2 missed our pass mark (0.2 eV and 25%, with differences under 50% off and 85% right in sign). Trends between faces are barely tested. No measured case had a halogen, a precursor or a large ligand, or was on Mo or a compound.", "That check is of clean faces. Among spectators only two values were checked, water's binding among O on Ru and CO's barrier to burning among O on Rh (with 0.44 of a layer, against the measured 0.5), and the mean absolute error was 0.18 eV (20% of the mean size) in rev-vdW-DF2, 0.33 (37%) in r²SCAN+rVV10, 0.18 (21%) in optB88-vdW and 0.27 (30%) in RPBE. These are too few for a pass.", "A lower arrangement may exist. A fragment that is no step's reactant has seldom had such a start.", "Of 161 random states and tops on covered faces, a search twice as long from another seed found one lower by over 0.1 eV for 29 (18%), by 1.12 eV at most, and only a higher one for 25. It found one for 1 of the 2 that had none.", "In 14 random cases with no spin in the narrower cells, VASP's r²SCAN+rVV10 gave the saddles' heights over their two ends within 0.008 eV of this program's on average (1.0% of their mean size), and 0.04 eV at worst."], "search": "The learned potential PET-MAD relaxed 68 starts, and then 32 changes to the lowest. Another learned potential relaxed the lowest again. DFT relaxed 5 of the proposed structures.", "reaction": "N2H4(g) → N2H4*", "its_energy_eV": {"covered": {"rev-vdW-DF2": -2.36, "r²SCAN+rVV10": -2.5, "optB88-vdW": -2.36, "RPBE": -1.26, "range": "1.24 eV, 58% of their mean size (0.14 eV without RPBE)", "signs": "agree"}, "clean": {"rev-vdW-DF2": -1.87, "r²SCAN+rVV10": -2.05, "optB88-vdW": -1.85, "RPBE": -1.14}}, "rise_from_the_clean_face_eV": {"rev-vdW-DF2": -0.48, "r²SCAN+rVV10": -0.45, "optB88-vdW": -0.51, "RPBE": -0.13, "range": "0.38 eV, 97% of their mean size (0.06 eV without RPBE)", "signs": "agree"}, "in_rev-vdW-DF2": {"bonded": "N to 1 Mo (×2)", "bonded_on_the_clean_face": "N to 1 Mo (×2)", "bonds_to_the_slab_Å": {"N1–Mo(s)": [2.29], "N4–Mo(s)": [2.29]}, "own_bonds_Å": {"N1–H2": 1.03, "N1–H3": 1.03, "N1–N4": 1.47, "N4–H5": 1.03, "N4–H6": 1.03}, "bader_charge_e": 0.23, "bader_charges_e": {"N1": -0.73, "H2": 0.41, "H3": 0.44, "N4": -0.73, "H5": 0.4, "H6": 0.44}, "work_function_eV": {"the_layer_alone": 5.97, "with_it": 4.96}, "wavenumbers_cm-1": "138 189 231 319 386 571 666 916 1125 1138 1195 1359 1542 1579 3205 3244 3327 3363", "to_the_nearest_spectators_Å": ["H3–O(l) 1.96", "N1–C(l) 2.69", "H6–O(l) 3.04"], "structure_Å": "N1 0.00 0.00 1.87; H2 0.89 0.12 2.39; H3 -0.63 -0.64 2.39; N4 -0.67 1.29 1.73; H5 -1.23 1.51 2.57; H6 0.07 2.00 1.64; Mo(s) 0.37 -0.84 -0.22; Mo(s) -1.68 0.96 -0.29; O(l) -1.46 -2.35 1.93; C(l) 1.43 0.98 -0.19; O(l) 1.76 4.49 2.10"}, "run_times": ["a search for a fragment's layers with the learned potential PET-MAD (110 atoms): 4,876 s on 16 vCPUs (AMD EPYC).", "anneals by molecular dynamics, and relaxations with a learned potential, and not DFT (86 atoms): 76 s on one shared H100.", "relaxations with a learned potential, and not DFT, 2 runs (86 to 92 atoms): 1 to 2 s each on one shared H100.", "rev-vdW-DF2 relaxation of a slab in our DFT code, 10 runs (86 to 92 atoms): 112 to 490 s each on 16 vCPUs (AMD EPYC, Intel Xeon).", "rev-vdW-DF2 single point on a slab in our DFT code, with a search for lower electronic states, 5 runs (86 to 92 atoms): 34 to 463 s each on 16 vCPUs (AMD EPYC, Intel Xeon).", "a search for a fragment's poses with the learned potential PET-MAD (72 atoms): 180 s on 16 vCPUs (AMD EPYC).", "a search for a fragment's poses among spectators with the learned potential PET-MAD (92 atoms): 620 s on 16 vCPUs (AMD EPYC).", "r²SCAN+rVV10 single point on a slab in our DFT code, with a search for lower electronic states, 3 runs (86 to 92 atoms): 167 to 582 s each on 16 vCPUs (AMD EPYC, Intel Xeon).", "optB88-vdW single point on a slab in our DFT code, with a search for lower electronic states, 3 runs (86 to 92 atoms): 58 to 161 s each on 16 vCPUs (AMD EPYC, Intel Xeon).", "RPBE single point on a slab in our DFT code, with a search for lower electronic states, 3 runs (86 to 92 atoms): 72 to 112 s each on 16 vCPUs (AMD EPYC, Intel Xeon).", "rev-vdW-DF2 force constants of an adsorbate by finite differences in our DFT code (92 atoms): 559 s on 16 vCPUs (AMD EPYC)."]}